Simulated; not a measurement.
{"formula": "BaBe2(BO3)2", "space_group": "Fddd", "property": "relaxed structure and formation energy", "method": {"name": "r²SCAN", "program": "dft", "known_error": "On oxides and halides in our tests, it missed measured formation enthalpies by 0.07 eV per atom and volumes by 1% on average. Its competing phases and elements may have used any of our builds. Put on one zero, their energies agreed within 0.13 meV per atom in nine of ten, but about one magnetic run in fifty ended in another state."}, "notes": ["A learned potential took the relaxation's first steps, and DFT finished it. No distortion of lower symmetry was looked for, except any that an order of spins or orbitals brings, so the crystal may be unstable against one.", "The hull is built from a list of measured and predicted phases of these elements, in the same method. Most of those were relaxed by a learned potential and then loosely by DFT, which in a few left the potential's cell as it was.", "A label such as O1 counts that element's sites, in the structure's order.", "The formation energy is relative to bcc Ba, hcp Be, α-rhombohedral B and O₂ molecules.", "The gap in r²SCAN is typically 20 to 30% too narrow, by our tests."], "values": {"formation_energy_eV_per_atom": -2.952, "energy_above_hull_meV_per_atom": 0, "cohesive_energy_eV_per_atom": 6.5, "band_gap_eV": 6.26, "gap_is_direct": false, "least_direct_gap_eV": 6.39, "density_g_per_cm3": 3.78, "volume_Å3_per_atom": 10.9, "magnetic_order": "none", "dimensions_of_bonding": 3, "is_polar": false, "nearest_neighbours_Å": {"B–O": 1.37, "Be–O": 1.6, "Ba–O": 2.8}, "neighbours": {"Ba": "12 O (4 at 2.80, 4 at 2.92 and 4 at 3.35 Å)", "Be": "4 O (2 at 1.60 and 2 at 1.66 Å) [BeO₄, with angles of 87, 107, 112 and 121°]", "B": "3 O at 1.37 Å", "O1": "1 B at 1.37 Å, 2 Be at 1.66 Å and 2 Ba at 3.35 Å", "O2": "1 B at 1.37 Å, 1 Be at 1.60 Å and 2 Ba at 2.80 and 2.92 Å"}, "shortest_distances_of_other_pairs_Å": {"Be–Be": 2.4, "Ba–B": 3.35, "Ba–Be": 3.37}, "lowest_mixture_of_other_formulas": [{"formula": "BaBeB2O5", "space_group": "P2_1/c", "share_of_atoms": 0.818, "formation_energy_eV_per_atom": -2.933, "structure_is_by_analogy": true}, {"formula": "BeO", "space_group": "P6_3mc", "share_of_atoms": 0.182, "formation_energy_eV_per_atom": -2.978, "structure_is_from": "the Materials Project"}], "energy_above_that_mixture_meV_per_atom": -11}, "measured": ["Measured at an unlisted temperature: a = 6.286 Å, b = 11.725 Å and c = 13.004 Å (Schaffers and Keszler, Inorganic Chemistry, 1994; COD 4331429). The relaxed volume is 0.1% larger. In the measured cell, the relaxed fractional coordinates put every atom within 0.01 Å of its measured place.", "Measured: volume 10.89 Å³/atom (diffraction)."], "structure": {"origin_choice": 2, "cell": {"a": 6.289, "b": 11.735, "c": 12.999}, "sites": [["Ba", "8a", 0.125, 0.125, 0.125], ["Be", "16g", 0.125, 0.125, 0.5326], ["B", "16f", 0.125, 0.4102, 0.125], ["O", "16f", 0.125, 0.5273, 0.125], ["O", "32h", 0.0819, 0.3521, 0.0361]], "relaxed_in": "r²SCAN", "before_relaxation": {"source": "a measured one from the Crystallography Open Database", "space_group": "Fddd", "origin_choice": 2, "cell": {"a": 6.286, "b": 11.725, "c": 13.004}, "sites": [["Ba", "8a", 0.125, 0.125, 0.125], ["Be", "16g", 0.125, 0.125, 0.5321], ["B", "16f", 0.125, 0.4103, 0.125], ["O", "16f", 0.125, 0.5273, 0.125], ["O", "32h", 0.0828, 0.352, 0.0359]]}}, "notes_on_the_results": {"notes": ["Through its 12 O, Ba shares faces with 4 Be, edges with 6 Ba and 2 B, and corners with 4 Be and 8 B. Through its 4 O, Be shares faces with 2 Ba, an edge with 1 Be, and corners with 2 Ba and 4 B. Through its 3 O, B shares an edge with 1 Ba, and corners with 4 Ba and 4 Be.", "Another structure of this formula, one from OQMD in space group C2/c, lies 3 meV per atom below the crystal, which counts as a tie, and its volume is about 3% smaller.", "The relaxed crystal is itself among the listed phases, one from the Materials Project, and the Materials Project or the COD lists a sample in its space group.", "No moments survive from a start with parallel spins.", "The band gap is indirect, from a point near k = (0, 0.8, 0) to Γ. The least direct gap lies at Γ. Here k is in the reciprocal axes of the conventional cell."]}, "run_times": {"relaxation_and_ground_state": ["r²SCAN single point (22 atoms, 45 k-points, spin-polarised): 14 s on 4 vCPUs (AMD EPYC).", "r²SCAN single point (22 atoms, 192 k-points): 7 s on 16 vCPUs (AMD EPYC).", "r²SCAN relaxation (22 atoms, 45 k-points, 5 steps): 8 s on 16 vCPUs (AMD EPYC).", "r²SCAN single point with band energies (22 atoms, 45 k-points, bands at 59 k-points): 6 s on 16 vCPUs (AMD EPYC).", "r²SCAN single point with band energies (22 atoms, 45 k-points, bands at 11 k-points): 9 s on 4 vCPUs (AMD EPYC).", "Together these used 7.1 vCPU-minutes."]}}